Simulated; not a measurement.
{"formula": "SrAu2SnSe4", "space_group": "I222", "property": "Seebeck coefficient against doping and temperature", "of": {"carriers": "electrons"}, "method": {"name": "Boltzmann equation at a constant relaxation time, on HSE06's bands with spin–orbit coupling, as our own script fitted them to its levels and r²SCAN's", "program": "The DFT code and BoltzTraP2 26.3.1", "known_error": "In our tests on 16 doped crystals with gaps under 1 eV in r²SCAN, it missed 66 measured coefficients by 20 μV/K in the median, and nine in ten by under 70."}, "notes": ["Each mass is that of one parabolic band with as many electrons and the same conductivity or Seebeck coefficient.", "The values without an axis are for grains of all orientations side by side.", "While one sign of carrier conducts, the coefficient depends on how the relaxation time changes with energy, and not on its length. The second set of values has scattering in proportion to the density of states, which in doped crystals missed measurements by more, nearly always falling short, and sometimes had the wrong sign.", "Doping only moves the Fermi level in the static crystal's bands, which is crude at 10²¹ per cm³. Phonon drag and polarons are left out, and whether the crystal can be so doped or so heated isn't calculated."], "caution": "The crystal's structure or ground state is in some doubt; see the notes after the results.", "structure": {"cell": {"a": 6.806, "b": 7.849, "c": 8.288}, "sites": [["Sr", "2a", 0, 0, 0], ["Au", "4h", 0.5, 0.3105, 0], ["Sn", "2d", 0, 0.5, 0], ["Se", "8k", 0.2136, 0.3077, 0.1776]], "relaxed_in": "r²SCAN+rVV10", "starting_structure": "a calculated one, made by putting other elements into a structure from the Materials Project or the Crystallography Open Database and relaxing it with the learned potential PET-OMat"}, "values": {"net_doping_per_cm3": [1e+18, 1e+19, 1e+20, 1e+21], "seebeck_coefficient_microvolt_per_K": {"300 K": [-380, -194, -86, -60], "600 K": [-520, -329, -180, -90], "900 K": [-625, -430, -252, -111]}, "seebeck_coefficient_with_scattering_by_density_of_states_microvolt_per_K": {"300 K": [-322, -136, -13, 30], "600 K": [-417, -223, -58, 40], "900 K": [-500, -304, -121, 16]}, "seebeck_coefficient_by_axis_microvolt_per_K": {"a": {"300 K": [-382, -196, -86, -58], "600 K": [-522, -330, -181, -86], "900 K": [-625, -430, -250, -106]}, "b": {"300 K": [-378, -193, -83, -50], "600 K": [-511, -320, -167, -78], "900 K": [-611, -416, -237, -99]}, "c": {"300 K": [-377, -193, -89, -72], "600 K": [-529, -338, -195, -108], "900 K": [-642, -449, -271, -128]}}, "conductivity_over_relaxation_time_1e18_per_ohm_m_s": {"300 K": [0.07, 0.69, 5.7, 31], "600 K": [0.055, 0.54, 4.5, 25], "900 K": [0.036, 0.36, 3.2, 20]}, "conductivity_over_relaxation_time_by_axis_1e18_per_ohm_m_s": {"a": {"300 K": [0.099, 0.98, 8.2, 46], "600 K": [0.08, 0.78, 6.6, 36], "900 K": [0.052, 0.51, 4.6, 28]}, "b": {"300 K": [0.064, 0.63, 5.1, 22], "600 K": [0.049, 0.48, 3.9, 18], "900 K": [0.03, 0.3, 2.6, 15]}, "c": {"300 K": [0.047, 0.46, 3.7, 25], "600 K": [0.038, 0.37, 3.2, 20], "900 K": [0.026, 0.26, 2.4, 16]}}, "undoped_seebeck_coefficient_microvolt_per_K": {"600 K": -53, "900 K": 112}, "undoped_seebeck_coefficient_with_scattering_by_density_of_states_microvolt_per_K": {"600 K": -251, "900 K": 118}, "undoped_seebeck_coefficient_by_axis_microvolt_per_K": {"a": {"600 K": -766, "900 K": -405}, "b": {"600 K": -20, "900 K": 142}, "c": {"600 K": 500, "900 K": 446}}, "undoped_conductivity_over_relaxation_time_1e18_per_ohm_m_s": {"600 K": 1.4e-05, "900 K": 0.0017}, "undoped_conductivity_over_relaxation_time_by_axis_1e18_per_ohm_m_s": {"a": {"600 K": 1.3e-05, "900 K": 0.0015}, "b": {"600 K": 1.3e-05, "900 K": 0.0015}, "c": {"600 K": 1.6e-05, "900 K": 0.0022}}, "undoped_carriers_of_each_sign_per_cm3": {"600 K": 130000000000000.0, "900 K": 2e+16}, "fermi_level_above_the_conduction_band_bottom_eV": {"300 K": [-0.05, 0.02, 0.15, 0.32], "600 K": [-0.17, -0.04, 0.1, 0.29], "900 K": [-0.34, -0.16, 0.03, 0.25]}, "conductivity_mass_in_electron_masses": {"300 K": [0.4, 0.41, 0.5, 0.91], "600 K": [0.51, 0.52, 0.62, 1.1], "900 K": [0.78, 0.79, 0.88, 1.4]}, "seebeck_mass_in_electron_masses": {"300 K": [0.41, 0.42, 0.65, 2.0], "600 K": [0.62, 0.64, 0.87, 1.6], "900 K": [0.93, 0.95, 1.1, 1.4]}, "highest_power_factor_over_relaxation_time_1e10_W_per_m_K2_s": {"300 K": 12, "600 K": 23, "900 K": 28}, "doping_at_that_power_factor_per_cm3": {"300 K": 8e+20, "600 K": 6e+20, "900 K": 5e+20}, "seebeck_coefficient_at_that_power_factor_microvolt_per_K": {"300 K": -68, "600 K": -114, "900 K": -154}, "with_a_coefficient_of_at_least_100_microvolt_per_K": {"highest_power_factor_over_relaxation_time_1e10_W_per_m_K2_s": {"300 K": 3.6}, "doping_at_that_power_factor_per_cm3": {"300 K": 6e+19}, "seebeck_coefficient_at_that_power_factor_microvolt_per_K": {"300 K": -101}}, "gap_of_these_bands_eV": 1.28}, "ground_state": {"method": "r²SCAN+rVV10", "program": "dft", "energy_above_hull_meV_per_atom": 54, "magnetic_order": "none"}, "notes_on_the_results": {"notes": ["The bands are r²SCAN's, corrected by a fit to HSE06's own levels at 38 k-points. Near the edges the fit misses a point that is left out of it by about 5 meV, on average.", "The bands have a gap of 1.28 eV, against a gap of 0.90 eV in r²SCAN with spin–orbit coupling.", "Within 0.3 eV of their bottom, the conduction bands have minima at Γ (one valley), at the zone-boundary point k = (0, 0, 1) (one valley, 0.12 eV higher) and at a point near k = (0.26, 0.37, 0.56) (4 valleys, 0.26 eV higher). Here k is in the reciprocal axes of the conventional cell. Valleys with a barrier of under 15 meV between them count as one. Where two bands cross, the interpolation can make the crossing look like a valley.", "The sums count the calculated bands' states within 1.2 eV of the band edges, with BoltzTraP2's limit on the Fermi function's argument (fd._FD_XMAX) set to 60. For the second set, our script finds the mean squared velocity at each energy in bins of 0.005 meV, on up to eight randomly shifted k-meshes.", "BoltzTraP2 interpolated the bands from 163 k-points that symmetry leaves distinct, and misses further points near the edges by about 1 meV. As a check, the sums were repeated with those further points in the interpolation, with other random shifts. That changes the given tables of Seebeck coefficients and conductivities by 4% or less, with a coefficient's size taken as at least 86 μV/K and at most 500.", "The undoped values hang on the gap, and the coefficient above all on the assumption that electrons and holes have the same relaxation time. At 600 and 900 K they hold only for a perfect crystal, since a real one's defects can outnumber so few carriers. At 300 K so few carriers cross the gap that they aren't given.", "The highest power factor is sought among the dopings of 10¹⁷ to 10²¹ per cm³ that give the coefficient the carriers' own sign, and leave the Fermi level within 0.5 eV of the gap. At 300 K its coefficient is under 100 μV/K in size, so the carriers' own conduction of heat would leave a poor thermoelectric.", "The remaining notes are on the crystal's structure and ground state.", "At its size, the gap in r²SCAN+rVV10 is typically 20 to 40% too narrow, by our tests, and can be under half the real one."]}, "run_times": {"this_property": ["r²SCAN single point, 2 runs (8 atoms): 11 s (45 k-points) and 18 s (192 k-points) on 4 vCPUs (AMD EPYC).", "r²SCAN single point with band energies, 2 runs (8 atoms, 108 k-points): 18 s (bands at 8 k-points) and 38 s (bands at 95 k-points) on 4 vCPUs (AMD EPYC).", "r²SCAN+SOC single point with band energies, 5 runs (8 atoms, 96 k-points): from 11 s (bands at 4 k-points) to 69 s (bands at 84 k-points) on 16 vCPUs, summing to 2.3 min.", "Gaussian-process model of a hybrid's correction to the bands, 3 runs: 1 to 2 s each on 4 vCPUs (AMD EPYC), summing to 4 s.", "HSE06+SOC single point with band energies, 2 runs (8 atoms, 3×3×3 k-mesh, light settings): 1.7 min (bands at 12 k-points) and 2.6 min (bands at 18 k-points) on 16 vCPUs (AMD EPYC).", "BoltzTraP2, band interpolation and Boltzmann transport, 2 runs (8 atoms, 8 bands): 9 s (163 irreducible k-points) and 14 s (199 irreducible k-points) on 4 vCPUs (Intel Xeon).", "BoltzTraP2, band interpolation and search for valleys (8 atoms, 8 bands, 163 irreducible k-points): 3 s on 4 vCPUs (AMD EPYC).", "Together these used 1.9 vCPU-hours."]}}